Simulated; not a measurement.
{"material": "GaN with Ca on 12.5% of the cation sites and Ge on 12.5% of the cation sites, stress-free", "wanted": "its permittivity, stiffness and piezoelectric constants", "series": ["GaN with 6 Ca on cation sites and 6 X on cation sites, in a cell of 48 formula units, stress-free: the element X changes", "GaN with 6 X on cation sites and 6 Ge on cation sites, in a cell of 48 formula units, stress-free: the element X changes", "GaN with n Ca on cation sites and n Ge on cation sites, in a cell of 48 formula units, stress-free: the number n changes"], "method": "Plane-wave PAW DFT in our DFT code, at 0 K, in a neutral periodic cell of 48 formula units, Ga36Ca6Ge6N48, with a smooth cutoff centred at 570 eV (510 in HSE06). Structures were searched with the learned potential PET-MAD, and relaxed on the forces of r²SCAN+rVV10. The cations are in one fixed quasi-random arrangement. The cell's a and c are relaxed, and it keeps its hexagonal shape. Values in r²SCAN, PBEsol, LDA and HSE06 are each relaxed again in that functional, on its own lattice. Gaps are between the last filled and the first empty level on four k-points that include Γ, after a search for lower electronic states. Optical permittivities and Born charges are by perturbation theory, on k-points that our DFT code refines. The ions' harmonic response, the stiffness and the Berry phases are by finite differences on a shifted 2×2×2 k-mesh, and in HSE06 on those four points.", "definitions": "Permittivities are relative and at fixed strain, stiffnesses are at fixed field, and piezoelectric constants are the proper ones. All are those of one domain, with no part from moving walls, hopping defects or a change of phase. Axis 3 is c, from a cation to the anion that it bonds along c, and the tensors are averaged about it. d33f = e33/C33 and e31f = e31 − e33·C13/C33 are a clamped film's, kt² = e33²/(e33² + ε₀·ε33·C33), and the sound speed is the longitudinal one at open circuit. The effective polar frequency is that at which one vibration with all the Born charges' strength would give the ions' part of the permittivity. The shifts are means along axis 3, for a field or a strain along it, and linearity is tested only there. Coordinations are Hoppe's effective ones.", "known_errors": ["Mean errors of r²SCAN+rVV10 against measurements at room temperature, with marks that were set beforehand: undoped wurtzites' stiffness, 5% on 15 values (mark 10%); undoped wurtzites' piezoelectric constants, 17% on 6 values (mark 20%); undoped wurtzites' static permittivity, 8% on 5 values (mark 15%); d33 in wurtzite alloys other than AlScN, 57% on 4 values (mark 30%), which misses; their gain in d33, 37% on 6 changes with doping (mark 50%); wurtzites' optical permittivity, 12% on 11 values (mark 10%) and 37% on 5 changes with doping (mark 50%), which misses.", "For GaN alone, the sizes were off by these amounts: static permittivity +0 to +1% (2 values); stiffness −2 to +5% (5 values); optical permittivity +1% (1 value).", "Most alloys' measured values are films' or resonators', and laboratories differ by up to about half, so that error may not all be the method's. Strained films, GaN's piezoelectric constants and hosts other than AlN, GaN and ZnO weren't checked against measurements.", "Against denser k-meshes, in three alloys, the semilocal permittivities, stiffnesses and e33 moved by 0.2% at most, and the shears' e by under 2%.", "In 8 polar cells VASP, along our DFT code's patterns of shifts, differed on average by 12.6% in the ions' part of ε33, 1.2% in e33 and 0.3% in C33.", "In 12 nitride alloys, the standard deviation between two or three quasi-random arrangements was 0 to 8% in e33, 1 to 12% in d33f and 0 to 5% in ε33."], "phases": {"wurtzite": {"static_permittivity_33": {"r²SCAN+rVV10": 11.17, "r²SCAN": 11.27, "PBEsol": 11.95, "LDA": 11.46, "HSE06": 10.84}, "static_permittivity_11": {"r²SCAN+rVV10": 10.43, "r²SCAN": 10.51, "PBEsol": 11.1, "LDA": 10.67, "HSE06": 10.06}, "optical_permittivity_33": {"r²SCAN+rVV10": 5.69, "r²SCAN": 5.68, "PBEsol": 6.26, "LDA": 6.05, "HSE06": 5.28}, "optical_permittivity_11": {"r²SCAN+rVV10": 5.59, "r²SCAN": 5.58, "PBEsol": 6.13, "LDA": 5.93, "HSE06": 5.19}, "e33_C_per_m2": {"r²SCAN+rVV10": 0.88, "r²SCAN": 0.8, "PBEsol": 0.85, "LDA": 0.93, "HSE06": 0.83}, "e31_C_per_m2": {"r²SCAN+rVV10": -0.4, "r²SCAN": -0.37, "PBEsol": -0.39, "LDA": -0.43, "HSE06": -0.38}, "e15_C_per_m2": {"r²SCAN+rVV10": -0.33, "r²SCAN": -0.29, "PBEsol": -0.31, "LDA": -0.34, "HSE06": -0.3}, "d33_pm_per_V": {"r²SCAN+rVV10": 4.1, "r²SCAN": 3.8, "PBEsol": 4.2, "LDA": 4.4, "HSE06": 3.8}, "d31_pm_per_V": {"r²SCAN+rVV10": -1.9, "r²SCAN": -1.8, "PBEsol": -2.0, "LDA": -2.1, "HSE06": -1.8}, "d15_pm_per_V": {"r²SCAN+rVV10": -4.2, "r²SCAN": -3.8, "PBEsol": -4.2, "LDA": -4.4, "HSE06": -3.6}, "d33f_pm_per_V": {"r²SCAN+rVV10": 2.83, "r²SCAN": 2.63, "PBEsol": 2.91, "LDA": 2.98, "HSE06": 2.68}, "e31f_C_per_m2": {"r²SCAN+rVV10": -0.69, "r²SCAN": -0.62, "PBEsol": -0.67, "LDA": -0.74, "HSE06": -0.64}, "thickness_coupling_kt2_percent": {"r²SCAN+rVV10": 2.4, "r²SCAN": 2.1, "PBEsol": 2.3, "LDA": 2.6, "HSE06": 2.3}, "C33_GPa": {"r²SCAN+rVV10": 309, "r²SCAN": 305, "PBEsol": 291, "LDA": 311, "HSE06": 310}, "C11_GPa": {"r²SCAN+rVV10": 292, "r²SCAN": 290, "PBEsol": 277, "LDA": 295, "HSE06": 297}, "C12_GPa": {"r²SCAN+rVV10": 128, "r²SCAN": 123, "PBEsol": 120, "LDA": 130, "HSE06": 124}, "C13_GPa": {"r²SCAN+rVV10": 101, "r²SCAN": 97, "PBEsol": 96, "LDA": 104, "HSE06": 98}, "C44_GPa": {"r²SCAN+rVV10": 78, "r²SCAN": 79, "PBEsol": 74, "LDA": 77, "HSE06": 82}, "sound_speed_along_c_km_per_s": {"r²SCAN+rVV10": 7.53, "r²SCAN": 7.5, "PBEsol": 7.32, "LDA": 7.48, "HSE06": 7.56}, "gap_eV": {"r²SCAN+rVV10": 1.33, "r²SCAN": 1.31, "PBEsol": 0.93, "LDA": 1.13, "HSE06": 2.19}, "lattice_constants_A": {"r²SCAN+rVV10": [3.246, 5.241], "r²SCAN": [3.254, 5.253], "PBEsol": [3.251, 5.25], "LDA": [3.22, 5.202], "HSE06": [3.253, 5.246]}, "what_explains_them_in_r²SCAN+rVV10": {"c_over_a": 1.615, "mean_u": 0.3791, "least_and_most_buckling_of_a_column_A": [0.3, 0.75], "volume_per_cation_site_A3": 23.92, "density_g_per_cm3": 5.581, "by_element": {"Ga": {"coordination": 3.9, "bond_A": 1.948, "bader_charge_e": 1.65, "born_charge_11_33_e": [2.68, 2.78], "shift_against_N_pm_per_MV_per_cm": 0.27, "shift_against_N_pm_per_percent_of_strain": 0.71}, "Ge": {"coordination": 3.9, "bond_A": 1.886, "bader_charge_e": 2.04, "born_charge_11_33_e": [3.13, 3.17], "shift_against_N_pm_per_MV_per_cm": 0.2, "shift_against_N_pm_per_percent_of_strain": 0.75}, "Ca": {"coordination": 4.0, "bond_A": 2.248, "bader_charge_e": 1.44, "born_charge_11_33_e": [2.16, 2.21], "shift_against_N_pm_per_MV_per_cm": 0.31, "shift_against_N_pm_per_percent_of_strain": 2.45}, "N": {"coordination": 3.6, "bond_A": 1.947, "bader_charge_e": -1.67, "born_charge_11_33_e": [-2.67, -2.76]}}, "largest_shear_stress_that_the_held_shape_leaves_GPa": 0.2, "effective_polar_frequency_11_33_per_cm": [514, 498], "ions'_part_of_the_permittivity_33": {"linear": 5.49, "between fields of ±1 MV/cm": 5.49}, "with_the_ions_clamped": {"e33_C_per_m2": -0.77, "C33_GPa": 409}, "ions'_part_of_e33_C_per_m2": {"linear": 1.65, "between strains of ±0.5%": 1.65}}}}, "changes": {"from": "GaN, stress-free", "the wurtzite phase's static permittivity along c": {"r²SCAN+rVV10": 0.63, "r²SCAN": 0.64, "PBEsol": 0.76, "LDA": 0.76, "HSE06": 0.56, "methods_agree_on_the_sign": "yes"}, "the wurtzite phase's e33, in C/m²": {"r²SCAN+rVV10": 0.09, "r²SCAN": 0.07, "PBEsol": 0.1, "LDA": 0.12, "HSE06": 0.06, "methods_agree_on_the_sign": "yes"}, "the wurtzite phase's d33 with its plane clamped, in pm/V": {"r²SCAN+rVV10": 0.87, "r²SCAN": 0.81, "PBEsol": 0.95, "LDA": 1.0, "HSE06": 0.76, "methods_agree_on_the_sign": "yes"}, "the wurtzite phase's thickness coupling kt², in %": {"r²SCAN+rVV10": 0.8, "r²SCAN": 0.7, "PBEsol": 0.8, "LDA": 0.9, "HSE06": 0.7, "methods_agree_on_the_sign": "yes"}, "the wurtzite phase's C33, in GPa": {"r²SCAN+rVV10": -95, "r²SCAN": -94, "PBEsol": -91, "LDA": -98, "HSE06": -91, "methods_agree_on_the_sign": "yes"}}, "r²SCAN+rVV10_structure_of_the_wurtzite_phase": {"cell_A": [[9.739, 0.0, 0.0], [0.0, 11.245, 0.0], [0.0, 0.0, 10.483]], "fractional_positions": {"Ga": "0.9981 0.9929 0.9989; 0.1669 0.2545 0.0010; 0.0006 0.1652 0.2497; 0.1615 0.4135 0.2530; 0.9988 0.9988 0.5018; 0.1605 0.2560 0.4991; 0.9958 0.1684 0.7480; 0.1592 0.4187 0.7433; 0.0004 0.4969 0.9973; 0.9942 0.6636 0.2536; 0.1629 0.9196 0.2535; 0.9966 0.5019 0.5048; 0.1513 0.7499 0.4995; 0.9948 0.6666 0.7483; 0.1585 0.9092 0.7500; 0.3311 0.1705 0.2524; 0.4998 0.4181 0.2517; 0.5024 0.2531 0.4958; 0.3253 0.4981 0.0097; 0.5035 0.7379 0.0003; 0.5069 0.9216 0.2568; 0.5136 0.7486 0.4975; 0.5078 0.9047 0.7489; 0.8352 0.2547 0.9958; 0.6687 0.1647 0.2540; 0.6703 0.9989 0.5053; 0.8337 0.2449 0.5019; 0.6664 0.1717 0.7430; 0.8363 0.4158 0.7465; 0.6752 0.4992 0.0025; 0.8332 0.7488 0.9956; 0.8314 0.9211 0.2569; 0.6711 0.5008 0.5010; 0.8356 0.7528 0.5029; 0.6781 0.6663 0.7463; 0.8396 0.9156 0.7482", "Ge": "0.1619 0.7431 0.0036; 0.5009 0.2647 0.0088; 0.3323 0.6627 0.2515; 0.3268 0.4982 0.4975; 0.8371 0.4140 0.2533; 0.6720 0.6655 0.2533", "Ca": "0.3353 0.9968 0.9909; 0.3339 0.9991 0.4931; 0.3283 0.1651 0.7424; 0.5029 0.4187 0.7557; 0.3334 0.6826 0.7504; 0.6696 0.0060 0.9845", "N": "0.9972 0.9999 0.1870; 0.1621 0.2526 0.1890; 0.9988 0.1659 0.4352; 0.1625 0.4254 0.4357; 0.0011 0.0047 0.6886; 0.1385 0.2628 0.6790; 0.0010 0.1639 0.9401; 0.1647 0.4191 0.9378; 0.9930 0.4964 0.1902; 0.1674 0.7429 0.1903; 0.9920 0.6611 0.4357; 0.1411 0.9032 0.4303; 0.9958 0.5032 0.6896; 0.1379 0.7547 0.6778; 0.0035 0.6610 0.9453; 0.1476 0.8927 0.9410; 0.3345 0.9993 0.2164; 0.5055 0.2538 0.1923; 0.3299 0.1969 0.4325; 0.4973 0.4286 0.4375; 0.3325 0.9696 0.7106; 0.5170 0.2437 0.6695; 0.3437 0.1968 0.9566; 0.5001 0.4272 0.9782; 0.3276 0.5021 0.2001; 0.5028 0.7359 0.1956; 0.3310 0.6628 0.4331; 0.5262 0.9032 0.4345; 0.3131 0.4969 0.6672; 0.5309 0.7489 0.6736; 0.3234 0.6622 0.9696; 0.5073 0.8843 0.9292; 0.6700 0.0023 0.2007; 0.8336 0.2576 0.1888; 0.6694 0.1669 0.4371; 0.8350 0.4127 0.4323; 0.6731 0.0016 0.6958; 0.8336 0.2513 0.6877; 0.6588 0.2038 0.9322; 0.8377 0.4186 0.9379; 0.6783 0.5022 0.1973; 0.8272 0.7479 0.1898; 0.6757 0.6622 0.4292; 0.8346 0.9166 0.4430; 0.6914 0.5091 0.6787; 0.8367 0.7521 0.6879; 0.6725 0.6578 0.9395; 0.8522 0.9027 0.9304"}}, "run_times": ["one phase's search with PET-MAD, and its r²SCAN+rVV10 relaxations in our DFT code, 2 runs (96 atoms): 108 to 157 s each on 8 vCPUs (AMD EPYC).", "r²SCAN+rVV10 relaxations and responses to fields and strains, for 1 phase, in our DFT code (96 atoms): 8,795 s on 16 vCPUs (Intel Xeon).", "the phases relaxed again in r²SCAN, in our DFT code, with steps from PET-MAD (96 atoms): 122 s on 8 vCPUs (Intel Xeon).", "r²SCAN relaxations and responses to fields and strains, for 1 phase, in our DFT code (96 atoms): 4,791 s on 16 vCPUs (Intel Xeon).", "the phases relaxed again in PBEsol, in our DFT code, with steps from PET-MAD (96 atoms): 40 s on 8 vCPUs (AMD EPYC).", "PBEsol relaxations and responses to fields and strains, for 1 phase, in our DFT code (96 atoms): 2,512 s on 16 vCPUs (AMD EPYC).", "the phases relaxed again in LDA, in our DFT code, with steps from PET-MAD (96 atoms): 79 s on 8 vCPUs (Intel Xeon).", "LDA relaxations and responses to fields and strains, for 1 phase, in our DFT code (96 atoms): 4,791 s on 16 vCPUs (Intel Xeon).", "HSE06 relaxations and responses to fields and strains, for 1 phase, in our DFT code (96 atoms): 229 s on one H100."]}